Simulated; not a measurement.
{"formula": "FeCoPd2", "space_group": "Cm", "property": "Bader charges", "method": {"name": "r²SCAN, with Bader's analysis of the density", "program": "our DFT code", "known_error": "In our tests on over 100 crystals, our DFT code's and VASP's mean charges of an element differed by 0.01 e in the median, and by about 0.3 e at most, in perchlorates, where our DFT code's match a calculation with all the electrons."}, "notes": ["A Bader charge is not an oxidation state: in a salt it's usually smaller, and in an alloy it also counts how the atoms share the space.", "Our own script averages the atoms' charges, and gives any maximum of the density on a bond between two like atoms of a non-metal or metalloid to those atoms.", "Electrons between the atoms, as in an electride, count as an atom's unless the density has a maximum there.", "The remaining notes are on the crystal's structure and ground state.", "r²SCAN puts the magnetic metals Cr, Fe and Co too low in energy beside many of their compounds, so one that has been made can seem unstable, most of all where that element is among its competing phases.", "r²SCAN can give a metal moments that are too large, or that the real one lacks, and can choose the wrong order."], "values": {"mean_charges_e": {"Fe": 0.6, "Co": 0.27, "Pd": -0.43}, "mean_basin_volumes_Å3": {"Fe": 10.6, "Co": 11.2, "Pd": 16.0}}, "structure": {"cell": {"a": 9.109, "b": 2.761, "c": 4.5, "beta": 108.5}, "sites": [["Fe", "2a", 0, 0, 0], ["Co", "2a", 0.2876, 0, 0.7162], ["Pd", "2a", 0.532, 0, 0.523], ["Pd", "2a", 0.7549, 0, 0.1961]], "relaxed_in": "r²SCAN", "starting_structure": "a calculated one from the Alexandria database"}, "ground_state": {"method": "r²SCAN", "program": "our DFT code", "energy_above_hull_meV_per_atom": 81, "magnetic_order": "ferromagnetic"}, "run_times": {"this_property": ["Our DFT code, r²SCAN single point with Bader charges (4 atoms, 4,500 k-points, spin-polarised): 2.6 min on 16 vCPUs (AMD EPYC)."]}}